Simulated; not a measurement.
{"formula": "TlCoHfS3", "space_group": "P2_1/m", "property": "Bader charges", "method": {"name": "r²SCAN, with Bader's analysis of the density", "program": "our DFT code", "known_error": "In our tests on over 100 crystals, our DFT code's and VASP's mean charges of an element differed by 0.01 e in the median, and by about 0.3 e at most, in perchlorates, where our DFT code's match a calculation with all the electrons."}, "notes": ["Sites are numbered by element in the order of the structure's list, and are given only where an element's atoms differ by 0.05 e or more.", "A Bader charge is not an oxidation state: in a salt it's usually smaller, and in an alloy it also counts how the atoms share the space.", "Our own script averages the atoms' charges, and gives any maximum of the density on a bond between two like atoms of a non-metal or metalloid to those atoms.", "The values leave out spin–orbit coupling.", "The remaining notes are on the crystal's structure and ground state.", "r²SCAN's large moments can open a gap in a chalcogenide or pnictide of Fe, Co or Ni that is really a metal, as FeSe is, though a real gap may also be over twice as wide.", "r²SCAN can choose the wrong magnetic order, or give one to a crystal that really has none.", "r²SCAN puts the magnetic metals Cr, Fe and Co too low in energy beside many of their compounds, so this crystal's energy above the hull may be too high."], "caution": "The crystal's structure or ground state is in some doubt; see the notes after the results.", "structure": {"cell": {"a": 8.492, "b": 3.664, "c": 9.295, "beta": 112.36}, "sites": [["Tl", "2e", 0.2329, 0.25, 0.2512], ["Co", "2e", 0.0768, 0.25, 0.6078], ["Hf", "2e", 0.6905, 0.25, 0.1632], ["S", "2e", 0.1146, 0.25, 0.8646], ["S", "2e", 0.5325, 0.25, 0.8581], ["S", "2e", 0.7861, 0.25, 0.4511]], "relaxed_in": "r²SCAN", "starting_structure": "a calculated one from the Alexandria database"}, "values": {"mean_charges_e": {"Tl": 0.68, "Co": 0.56, "Hf": 2.15, "S": -1.13}, "charges_of_unlike_sites_e": {"S1": -1.14, "S2": -1.21, "S3": -1.05}, "mean_basin_volumes_Å3": {"Tl": 29.9, "Co": 12.2, "Hf": 12.3, "S": 26.0}}, "ground_state": {"method": "r²SCAN", "program": "our DFT code", "energy_above_hull_meV_per_atom": 4, "magnetic_order": "antiferromagnetic"}, "notes_on_the_results": {"notes": ["The remaining notes are on the crystal's structure and ground state.", "Against the structure on which the magnetic orders were first compared, the lowest one's relaxation strains the crystal by up to 1.4% and shifts atoms by up to 0.10 Å."]}, "run_times": {"this_property": ["Our DFT code, r²SCAN single point with Bader charges (24 atoms, 72 k-points, spin-polarised): 2.0 min on 16 vCPUs (Intel Xeon)."]}}